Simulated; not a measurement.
{"formula": "BaZrS3", "space_group": "Pnma", "property": "an insulator's quasiparticle gap, with spin–orbit coupling", "method": {"name": "G₀W₀ with spin–orbit coupling, starting from the crystal as relaxed in r²SCAN+rVV10", "program": "dft", "run_in": "G₀W₀ with spin–orbit coupling", "as_run": ["G₀W₀ from r²SCAN, by the DFT code, on the structure that r²SCAN+rVV10 relaxed in the DFT code, with the screening's full dependence on frequency and without phonons. Each band edge is then moved as spin–orbit coupling moves it in r²SCAN."], "by_quantity": ["band gap, least direct gap: G₀W₀ from r²SCAN, plus r²SCAN's shift by spin–orbit coupling"], "in_general": "One step of many-body perturbation theory corrects the band edges, usually r²SCAN's. With elements beyond Ni, each then moves as spin–orbit coupling moves it in r²SCAN. Excitons and phonons are left out. On 23 heavy-atom crystals it missed measured gaps by 0.2 eV on average and 0.9 at worst, mostly too wide. Beyond those, CsF's was 0.8 too narrow. Copper's filled d levels make gaps about 1 eV too narrow, probably partly because our basis is incomplete. The DFT code calculates the quasiparticle levels, and r²SCAN's with and without the coupling. Our own scripts extrapolate the first in plane waves and k-points, interpolate them onto the crystal's denser bands, and add the coupling's effect.", "caveats": ["No parameter was fitted to measurement, but r²SCAN is G₀W₀'s usual start here because it came nearest to measured gaps in tests, which may have included this crystal."]}, "notes": ["G₀W₀ from r²SCAN, by the DFT code, on the structure that r²SCAN+rVV10 relaxed in the DFT code, with the screening's full dependence on frequency and without phonons. Each band edge is then moved as spin–orbit coupling moves it in r²SCAN."], "structure": {"cell": {"a": 7.098, "b": 9.993, "c": 7.011}, "sites": [["Ba", "4c", 0.0467, 0.25, 0.4902], ["Zr", "4a", 0, 0, 0], ["S", "4c", 0.4951, 0.25, 0.5633], ["S", "8d", 0.2105, 0.533, 0.7105]], "relaxed_in": "r²SCAN+rVV10", "starting_structure": "a calculated one from the Materials Project"}, "values": {"band_gap_by_G₀W₀_plus_r²SCAN's_shift_by_spin–orbit_coupling_in_eV": 2.02, "least_direct_gap_by_G₀W₀_plus_r²SCAN's_shift_by_spin–orbit_coupling_in_eV": 2.02, "excess_of_the_least_direct_gap_over_the_band_gap_by_G₀W₀_plus_r²SCAN's_shift_by_spin–orbit_coupling_in_eV": 0}, "notes_on_the_results": {"notes": ["Band gap in G₀W₀, with spin–orbit coupling: 2.02 eV, direct, at Γ. Other k-points, in another valley or along a flat band, lie so near an edge in energy that whether the gap is direct is too close to tell. Without the coupling the band gap is 2.07 eV. The steps and the error that follow are of that gap.", "In r²SCAN without rVV10, G₀W₀'s two edge states lie 1.34 eV apart. With bare exact exchange in place of r²SCAN's exchange and correlation they would lie 8.2 eV apart, so screening takes back 6.1 eV. The quasiparticles' weights Z are 0.75 at the top and 0.76 at the bottom.", "Convergence: 32 k-points, with the screening and the empty bands cut off at 100 eV, give an unconverged 1.96 eV. Extrapolating the mesh, from 16 and 32 points, changes that by +0.02 eV. Extrapolating the basis, by runs with harder PAW files and cutoffs of up to 260 eV on a coarser mesh, and by a remainder that is fitted to higher cutoffs in small cells, changes it by +0.09 eV. The numerical error is about ±0.06 eV, mostly from the basis."], "on_the_method": {"caveats": ["The numerical error is about ±0.06 eV, mostly from the basis."], "uncertainty_of_the_calculation": {"band gap": "0.06 eV"}}}, "run_times": {"this_calculation": ["G₀W₀@r²SCAN quasiparticle energies with their ground state, 3 runs (20 atoms): from 42 s (2 k-points, 1,209 bands, 100 eV screening cutoff) to 96 s (4 k-points, 1,209 bands, 100 eV screening cutoff) on 4 vCPUs (Intel Xeon), summing to 3.4 min.", "G₀W₀@r²SCAN quasiparticle energies with their ground state, 2 runs (20 atoms): 35 s (2 k-points, 2,473 bands, 165 eV screening cutoff) and 71 s (16 k-points, 1,209 bands, 100 eV screening cutoff) on 16 vCPUs (AMD EPYC).", "G₀W₀@r²SCAN quasiparticle energies with their ground state, 2 runs (20 atoms): 57 s (32 k-points, 1,209 bands, 100 eV screening cutoff) and 90 s (2 k-points, 4,814 bands, 260 eV screening cutoff) on 60 vCPUs (AMD EPYC).", "r²SCAN+rVV10 single point with band energies, 2 runs (20 atoms, 24 k-points): 16 s (bands at 1 k-point) and 18 s (bands at 6 k-points) on 4 vCPUs (Intel Xeon).", "r²SCAN single point, 2 runs (20 atoms): 14 s (24 k-points) and 29 s (90 k-points) on 4 vCPUs (Intel Xeon 6975P-C).", "r²SCAN single point with band energies, 3 runs (20 atoms, 24 k-points): from 25 s (bands at 10 k-points) to 36 s (bands at 57 k-points) on 4 vCPUs, summing to 96 s.", "r²SCAN+SOC single point with band energies (20 atoms, 24 k-points, with a search for the band edges over many further k-points): 18 s on 16 vCPUs (AMD EPYC).", "Together these used 3.4 vCPU-hours."]}}